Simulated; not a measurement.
{"formula": "Cu6ZnSi", "space_group": "P-6m2", "property": "plasma frequency and Fermi velocity", "method": {"name": "r²SCAN", "program": "The DFT code and BoltzTraP2 26.3.1", "known_error": "In our tests on 28 metals, its plasma frequencies missed the measured ones by 13% in the median and were mostly too high, most of all in the magnets Fe and FeSn, at 1.7 and 2.6 times the measured."}, "notes": ["BoltzTraP2 interpolated the bands from 444 irreducible k-points. The sums over the Fermi surface are at 300 K, without spin–orbit coupling. The plasma frequency is Drude's, unscreened. All electrons are taken to have one mean free path λ, which isn't calculated. Correlations that make electrons heavier are left out."], "structure": {"cell": {"a": 5.107, "c": 4.151}, "sites": [["Cu", "3j", 0.4985, 0.5015, 0], ["Cu", "3k", 0.8323, 0.1677, 0.5], ["Zn", "1a", 0, 0, 0], ["Si", "1d", "1/3", "2/3", 0.5]], "relaxed_in": "r²SCAN", "starting_structure": "a calculated one from the Alexandria database"}, "values": {"plasma_frequency_eV": 6.96, "rms_fermi_velocity_1e5_m_per_s": 8.73, "resistivity_times_mean_free_path_1e-16_ohm_m2": 9.37, "lowest_plasma_frequency_eV": 6.37, "highest_plasma_frequency_eV": 8.0, "resistivity_times_mean_free_path_along_best_axis_1e-16_ohm_m2": 7.19, "resistivity_times_mean_free_path_along_worst_axis_1e-16_ohm_m2": 11.1}, "ground_state": {"method": "r²SCAN", "program": "dft", "energy_above_hull_meV_per_atom": 11, "magnetic_order": "none"}, "notes_on_the_results": {"notes": ["The plasma frequency is 6.37 eV in the ab plane and 8.00 along c, with a root mean square of 6.96. On their own k-mesh, these sums have 0.28 states per eV and atom at the Fermi level.", "The resistivity times λ is 11.1 × 10⁻¹⁶ Ω m² in the ab plane and 7.19 along c, with a harmonic mean of 9.37."]}, "run_times": {"this_property": ["r²SCAN single point with band energies, 2 runs (8 atoms, 640 k-points): 17 s (bands at 72 k-points) and 30 s (bands at 189 k-points) on 4 vCPUs (AMD EPYC).", "r²SCAN single point with band energies, 3 runs (8 atoms, 640 k-points): from 10 s (bands at 320 k-points) to 16 s (bands at 444 k-points) on 16 vCPUs (AMD EPYC), summing to 41 s.", "BoltzTraP2, band interpolation and Boltzmann transport, 3 runs (8 atoms, 5 bands): from 11 s (72 irreducible k-points) to 16 s (444 irreducible k-points) on 4 vCPUs (AMD EPYC), summing to 39 s.", "Together these used 17 vCPU-minutes."]}}